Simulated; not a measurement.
{"formula": "YbHf(PO4)2", "space_group": "C2/m", "property": "a calculation that gave no result", "of": {"calculation": "an absorption spectrum with spin–orbit coupling", "settings": {"gap": "HSE06", "wavelength": 589, "thickness": 500}}, "method": {"name": "an absorption spectrum with spin–orbit coupling, for the crystal as relaxed in r²SCAN", "program": "dft"}, "notes": ["The remaining notes are on the crystal's structure and ground state.", "r²SCAN binds trivalent Yb too weakly, by about 0.6 eV for each Yb atom beyond its usual error, and divalent YbCl₂ by 0.4, in our tests against measurement. It also puts Yb's filled 4f levels too high, which narrows the gap of a compound of divalent Yb or closes it.", "The ground state's two gaps alone don't show whether spin–orbit coupling has inverted the bands.", "With spin–orbit coupling a gap in r²SCAN is usually too narrow, unless the bands are inverted, so it needn't be nearer the real one than the gap without."], "caution": "The crystal's structure or ground state is in some doubt; see the notes after the results.", "structure": {"cell": {"a": 8.216, "b": 5.354, "c": 7.134, "beta": 90.91}, "sites": [["Yb", "2a", 0, 0, 0], ["Hf", "2c", 0, 0, 0.5], ["P", "4i", 0.3592, 0, 0.7369], ["O", "4i", 0.24, 0, 0.5692], ["O", "4i", 0.2803, 0, 0.925], ["O", "8j", 0.032, 0.2626, 0.2838]], "relaxed_in": "r²SCAN", "starting_structure": "a calculated one from the Alexandria database"}, "ground_state": {"method": "r²SCAN", "program": "dft", "energy_above_hull_meV_per_atom": 70, "magnetic_order": "none"}, "notes_on_the_results": {"notes": ["With spin–orbit coupling r²SCAN's bands have no gap, against 0.11 eV without it, and a metal's spectrum with the coupling hasn't been set up here.", "The remaining notes are on the crystal's structure and ground state.", "In r²SCAN, a gap as narrow as this crystal's is often half the real one, or less."]}, "run_times": {"this_calculation": ["r²SCAN single point (12 atoms, 60 k-points): 8 s on 4 vCPUs (Intel Xeon).", "r²SCAN+SOC single point with band energies (12 atoms, 96 k-points, with a search for the band edges over many further k-points): 22 s on 16 vCPUs (Intel Xeon).", "Together these used 6.4 vCPU-minutes."]}}